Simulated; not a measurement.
{"formula": "Nb6Ru2Al", "space_group": "C2/m", "property": "orbital make-up of the electronic states", "method": {"name": "r²SCAN, with Löwdin's projections of the states", "program": "our DFT code", "known_error": "In our tests on 61 crystals, our DFT code and VASP agreed within 0.05 eV on a centre and 1 point on a share nine times in ten, but another choice of orbitals often changes a share by 10 to 60% of itself, and typically moves a centre by 0.1 eV, or by 0.3 for an early metal's d and 0.7 for a metal's p."}, "notes": ["Our DFT code projects the states on free atoms' orbitals, made orthogonal by Löwdin's method, and our own script averages over energy, so counts and shares are approximate.", "A shell's centre is the mean energy of the middle 80% of its filled states, over all its element's atoms, and its marks are the means around their 10% and 90% points. Its count includes its share of the bonds, so a formally empty shell has one too.", "Energies are from the Fermi level, and states are counted down to −12 eV, or −17 for Nb 4d and Al 3p. A shell may have gaps between its marks, so its centre is a mean and needn't be a level. Weight in a distant band can pull a mark far out, and the centre too.", "Densities of states are of both spins, and are converged to about 5%, except beside narrow peaks and in dips. Those at the Fermi level are averaged over about 0.1 eV, so beside a steep edge they take in its tail.", "The rest of the states lies in shells that aren't named, such as most elements' outer s, or in no orbital, as between the atoms. Most metals' empty p shells aren't projected on, so their neighbours' counts and shares take in part of that weight."], "values": {"filled_shells": {"Nb 4d": {"electrons_per_atom": 4.2, "centre_eV": -2.14, "lower_mark_eV": -4.0, "upper_mark_eV": -0.5}, "Ru 4d": {"electrons_per_atom": 7.3, "centre_eV": -2.7, "lower_mark_eV": -4.1, "upper_mark_eV": -1.0}, "Al 3p": {"electrons_per_atom": 2.2, "centre_eV": -2.99, "lower_mark_eV": -5.3, "upper_mark_eV": -0.7}}, "states_at_the_fermi_level_per_eV_per_atom": 0.55, "mean_states_per_eV_per_atom_in_ranges_from_the_fermi_level": {"−1.5 to 0 eV": 1.03, "−0.3 to 0 eV": 0.72, "0 to 0.3 eV": 0.51, "0 to 1.5 eV": 0.63}, "shares_at_the_fermi_level_percent": {"Nb 4d": 65, "Ru 4d": 15, "Al 3p": 4, "the rest": 15}, "states_at_the_fermi_level_per_eV_per_atom_of_its_element": {"Nb 4d": 0.54, "Ru 4d": 0.38, "Al 3p": 0.22}}, "structure": {"cell": {"a": 10.153, "b": 3.214, "c": 9.633, "beta": 109.08}, "sites": [["Nb", "4i", 0.0024, 0, 0.6763], ["Nb", "4i", 0.323, 0, 0.1097], ["Nb", "4i", 0.3301, 0, 0.4408], ["Ru", "4i", 0.3383, 0, 0.7775], ["Al", "2a", 0, 0, 0]], "relaxed_in": "r²SCAN", "starting_structure": "a calculated one from the Alexandria database"}, "ground_state": {"method": "r²SCAN", "program": "our DFT code", "energy_above_hull_meV_per_atom": 42, "magnetic_order": "none"}, "notes_on_the_results": {"notes": ["Within 1.5 eV of the Fermi level the density of states, per eV and atom and averaged over about 0.1 eV, is highest (1.32) at −0.90 eV. Within 1.5 eV of the Fermi level it is lowest (0.49) at +0.15 eV."]}, "run_times": {"this_property": ["Our DFT code, r²SCAN single point with density of states (9 atoms, 12×12×12 k-mesh, 22×22×22 k-mesh for the density of states): 2.2 min on 16 vCPUs (AMD EPYC)."]}}